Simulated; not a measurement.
{"formula": "HfTi3O8", "space_group": "P-1", "property": "point defect", "of": {"defect": "N on O's site", "site": ["O", "2i", 0.0377, 0.0412, 0.3764]}, "method": {"name": "r²SCAN supercell at one k-point, searched from several starting structures in PBEsol, relaxed in VASP, given its energies by single points in our DFT code, corrected for its size, and set against HSE06's band edges", "program": "VASP 6.6.1 for the supercells' structures, with our DFT code for their energies, our DFT code for the band edges and the permittivity, and pydefect 0.10.1 for the correction", "known_error": "Twenty-four acceptors' levels were 0.26 eV from measured ones on average, and mostly too deep; formation energies were 0.5 eV off for Schottky and Frenkel pairs, nearly all in halides, and a like calculation of neutral oxygen vacancies was 0.8 eV off. All those tests but the oxygen vacancies' had VASP's energies for the supercells, and not our DFT code's. The cells weren't relaxed again in our DFT code, which would usually change the energies only slightly. A capture's relaxation and emission peak are more sensitive to that."}, "notes": ["No charge more positive than +3 was calculated, though it may reach one, so a level may be missing, and the formation energy too high. Only the nearest neighbours are listed, so longer bonds may be left out. In such a compound of Ti, HSE06's gap may be too wide as well as too narrow, and the levels' depths err with it. The edges' error also passes into the formation energies of charged states, and of those with a shallow or localised carrier.", "The remaining notes are on the crystal's structure and ground state.", "The gap in r²SCAN is typically 20 to 30% too narrow, by our tests."], "caution": "Some of these results are doubtful; see the notes after them.", "values": {"host_band_gap_eV": 4.06, "stable_charges": null, "transition_levels": [{"charges": "+3/-1", "above_valence_band_eV": null, "below_conduction_band_eV": null}], "formation_energy_with_fermi_level_at_valence_band_top_eV": {"+3": null, "+2": null, "+1": null, "0": 2.89, "-1": 4.02}, "formation_energy_with_fermi_level_in_mid_gap_eV": 1.99, "growth_for_these_energies": {"favours_the_defect": "most", "chemical_potentials_from_elements_at_0_K_eV": {"N": -1.03, "O": -3.56}, "in_equilibrium_with": ["the phases into which the crystal would decompose, in its place", "N₂ gas at 1000 K and 1 bar", "solid HfO₂ from the Materials Project", "solid TiN from the Materials Project"]}, "capture_of_a_carrier": {"charge_before": 0, "captures": "electron", "zero_phonon_line_eV": 2.93, "relaxation_energy_eV": 1.03, "mean_phonon_energy_meV": 60, "huang_rhys_factor": null, "classical_barrier_to_nonradiative_capture_eV": null, "emission_peak_if_radiative_eV": 1.9, "emission_width_at_300_K_eV": 0.64}}, "structure": {"cell": {"a": 4.891, "b": 5.16, "c": 9.853, "alpha": 91.16, "beta": 90.99, "gamma": 99.23}, "sites": [["Hf", "2i", 0.2148, 0.2923, 0.228], ["Ti", "2i", 0.2172, 0.2761, 0.7245], ["Ti", "2i", 0.2349, 0.7904, 0.5234], ["Ti", "2i", 0.2372, 0.7901, 0.0265], ["O", "2i", 0.0377, 0.0412, 0.3764], ["O", "2i", 0.0461, 0.0427, 0.8702], ["O", "2i", 0.0598, 0.5562, 0.3781], ["O", "2i", 0.0687, 0.5327, 0.881], ["O", "2i", 0.4231, 0.6312, 0.6524], ["O", "2i", 0.4411, 0.1368, 0.5934], ["O", "2i", 0.4409, 0.6567, 0.1605], ["O", "2i", 0.4441, 0.1448, 0.0863]], "relaxed_in": "r²SCAN", "starting_structure": "an ordered model of a disordered alloy, made by putting other elements into a structure from the Materials Project or the Crystallography Open Database and relaxing it with the learned potential PET-OMat"}, "ground_state": {"method": "r²SCAN", "program": "our DFT code", "energy_above_hull_meV_per_atom": 50, "magnetic_order": "none"}, "notes_on_the_results": {"notes": ["Charges from +3 to −1 were calculated, in a supercell of 96 atoms whose images lie 10.3 Å apart. There, at one mean-value k-point, away from Γ, VASP relaxed 16 defect structures with PBEsol, and then, with r²SCAN, the best at each charge that the defect held. A relaxation stops, often at its first step in the second functional, once it is predicted to gain under 4 meV more in the first or 8 meV in the second, and that gain is counted. One that runs out of steps may have up to 50 meV left. The size correction (after Kumagai and Oba) uses a static permittivity of 20 to 37 by axis. Of three sites it is on the one that is lowest at a charge of −1, by 0.02 and 0.31 eV in PBEsol. Its other charges were started only there, and on another site its levels may differ. Of the eight sites that O has, only three were calculated.", "Aligned by the mean electrostatic potential, HSE06's valence-band top lies 0.63 eV below r²SCAN's, and its conduction-band bottom 0.57 eV above r²SCAN's, whose gap is 2.85 eV with the supercell's settings. These values leave out spin–orbit coupling, which hardly changes the ground state's gap. Unless it is said below, a deep level stays put while those edges move, so its depth changes by that edge's shift.", "The formation energies and levels are from single points in our DFT code with r²SCAN, at the same k-point, on the structures that VASP relaxed: the perfect cell's and the defect's at charges of +3, +2, +1, 0 and −1, and also as the trapped hole distorts it. The elements' energies are our DFT code's too, as the chemical potentials are. The structures, the spins, the orbitals that decide which states count and the relaxation that follows a capture are VASP's. So are r²SCAN's own gap and band edges above, and the energy by which the perfect crystal traps a carrier, which therefore compares only roughly with the energies here.", "At a charge of −1, it has 3 Ti at 1.95 to 2.12 Å, 1 Hf at 2.11 Å and 1 O at 2.44 Å, where O had 3 Ti at 1.97 to 2.26 Å, 1 Hf at 2.08 Å and 1 O at 2.40 Å. At a charge of +3, it has 2 O at 1.41 Å and 1 Ti at 2.12 Å, where O had 3 Ti at 1.97 to 2.26 Å, 1 Hf at 2.08 Å and 1 O at 2.40 Å, and lies 1.3 Å off the site, and one Ti atom has moved 1.0 Å away from the defect's site.", "At a charge of +1 it or the atoms near it can rearrange, but the best such structure that was found didn't come out stable: it has 1 O at 1.47 Å, 2 Ti at 1.99 to 2.12 Å and 1 Hf at 2.21 Å, where O had 3 Ti at 1.97 to 2.26 Å, 1 Hf at 2.08 Å and 1 O at 2.40 Å, and lies 0.8 Å off the site.", "These energies put the crystal 50 meV per atom above its competing phases of other formulas, so it is taken as level with them, which narrows the chemical potentials' range or fixes them.", "At a charge of 0 the defect can capture an electron from the conduction-band bottom, which frees 2.93 eV. The atoms then move, by 2.4 amu^½ Å in mass-weighted distance, and give 1.03 eV to phonons, so the emission peaks at 1.90 eV. Of that relaxation, 0.24 eV is the correction for the cell's size, mostly for the ions' polarisation beyond it. The motion and its forces are only those within the cell. By the forces that set off that motion, the phonons' mean energy is 60 meV. That makes the band 0.58 eV wide at half its height in the cold, and 0.64 eV at 300 K. The classical barrier to capture and the Huang–Rhys factor are too sensitive to the small forces that were left on the initial structure to be given. Any error in HSE06's gap passes into these energies. This capture is at the level (0/−1), 1.13 eV above the valence-band top and 2.93 eV below the conduction-band bottom. That isn't among the levels above, since the state at a charge of 0 didn't come out stable. In that state, with one unpaired electron and 58% of the atoms' spin on one N, it has 3 Ti at 2.06 to 2.24 Å, 1 Hf at 2.15 Å and 3 O at 2.34 to 2.45 Å, where O had 3 Ti at 1.97 to 2.26 Å, 1 Hf at 2.08 Å and 3 O at 2.40 to 2.50 Å. Stiff modes rule the phonons' mean energy, so a Huang–Rhys factor made from it would be a lower bound. The electron is taken from its band's edge, though by this method it first traps itself in this crystal, by 0.32 eV, which would lower the zero-phonon line by as much. In our tests in GaN, this method's emission peaks were 0.15 to 0.9 eV too low.", "N₂ and O₂ are taken as no richer than at 1000 K and 1 bar, and all else is at 0 K. With the Fermi level near enough to the valence-band top, or less than 0.04 eV below the conduction-band bottom, its energy is below zero, so it would form until it had pushed the Fermi level back. No growth is in equilibrium with so unstable a crystal. Its own atoms' chemical potentials are on average 0.05 eV higher than those that are used, and one element's may be several times that, which would shift the formation energies, but not the levels.", "With two or more holes, this defect may have a lower structure than the search found, since the atoms around it can then bond or move in more ways than were tried. So the values that this is likeliest to change aren't given, and the others are for the structures that were found."]}, "run_times": {"this_property": ["Our DFT code, r²SCAN single point, 8 runs: from 13 s (24 atoms, 40 k-points) to 3.9 min (96 atoms, 1 k-point, spin-polarised, charged cell) on 4 vCPUs, summing to 14 min.", "Our DFT code, HSE06 single point with band energies (24 atoms, 50 k-points, bands at 5 k-points): 3.5 min on 16 vCPUs (AMD EPYC).", "Our DFT code, r²SCAN single point with band energies (24 atoms, 96 k-points, bands at 4 k-points): 9 s on 16 vCPUs (AMD EPYC).", "Our DFT code, r²SCAN single point with band energies (24 atoms, 96 k-points, bands at 14 k-points): 78 s on 4 vCPUs (Intel Xeon).", "Our DFT code, r²SCAN DFPT Γ-point phonons, permittivity and Born charges with their ground state (24 atoms, 64 k-points, 64-point k-mesh for the density and further k-points of its own for the field's response): 1.7 min on 16 vCPUs (AMD EPYC).", "pydefect, finite-size charge corrections, 29 runs: 2 to 4 s each on 4 vCPUs, summing to 66 s.", "Its runs, timed or not, include those on the perfect crystal, and any on an element, but not those behind its hull of competing phases."]}}